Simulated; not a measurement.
{"formula": "Y6Rh5Cu", "space_group": "Cmmm", "property": "optical response and colour of a metal", "method": {"name": "r²SCAN", "program": "dft", "known_error": "In our tests on 21 metals, its reflectance near 633 nm missed the measured one by 4 percentage points in the median, but by 19 to 28 in copper, TiN and AuAl₂, and in an earlier test by 38 in VN."}, "notes": ["The spectrum is that of independent particles, without local fields or spin–orbit coupling. The free electrons' damping isn't calculated, but taken as 0.1 eV. The transitions between bands are smeared by 0.1 eV, and their lifetimes, which would smooth peaks and dips, are left out.", "A reflectance is a flat surface's at normal incidence, and the colour is that of its mirror reflection in daylight. They and ε are means over polarisations. The film is free-standing and has that mean ε, and the sunlight is AM1.5G. The sphere is far smaller than the wavelength, and a value for a range is a mean over photon energy. The dip is the lowest clear local minimum from 390 to 750 nm, and its place is only rough.", "The lowest plasmon is taken as the first energy at which ε₁ rises through zero with an ε₂ under 2, or under 5 if that zero is sharp. The strongest peak of energy loss can lie far higher. Over 8 eV ε₁ often grazes zero, so the plasmon can be many eV wide, and another zero could have counted. Its energy hasn't been tested against measurement."], "values": {"unscreened_plasma_energy_of_free_electrons_eV": 4.15, "least_unscreened_plasma_energy_over_polarisations_eV": 3.86, "polarisation_of_plasmon_and_onset": "along a", "lowest_plasmon_eV": 10.42, "interband_onset_eV": null, "reflectance_percent": {"450 nm": 35, "550 nm": 44, "633 nm": 56, "650 nm": 58}, "permittivity_at_633_nm": {"ε1": -5.2, "ε2": 9.8}, "dip_in_reflectance": {"wavelength_nm": 460, "reflectance_percent": 35}, "interband_ε2": {"0.5 eV": 98, "0.75 eV": 47, "1 eV": 27, "1.25 eV": 20, "1.5 eV": 15, "2 eV": 9.3, "3 eV": 9.7, "5 eV": 8.8}, "plasmonic_quality_−ε1/ε2_at_633_nm": 0.53, "colour_CIELAB": {"L*": 73, "a*": 7, "b*": 11, "C*": 14}, "sunlight_absorbed_by_an_opaque_piece_percent": 40, "daylight_through_a_10_nm_film_percent": 45, "width_of_hyperbolic_range_eV": 0.0, "absorption_of_a_small_sphere_in_water_um2_per_um3": {"400 to 700 nm": 24, "700 to 1350 nm": 6.2}, "mean_interband_ε2_from_800_to_2500_nm": 35}, "structure": {"cell": {"a": 4.843, "b": 14.552, "c": 6.835}, "sites": [["Y", "4k", 0, 0, 0.2474], ["Y", "8n", 0, 0.3324, 0.2493], ["Rh", "2b", 0.5, 0, 0], ["Rh", "4i", 0, 0.1675, 0], ["Rh", "4j", 0, 0.1658, 0.5], ["Cu", "2c", 0.5, 0, 0.5]], "relaxed_in": "r²SCAN", "starting_structure": "a calculated one from the Alexandria database"}, "ground_state": {"method": "r²SCAN", "program": "dft", "energy_above_hull_meV_per_atom": 12, "magnetic_order": "none"}, "notes_on_the_results": {"notes": ["The free electrons' plasma energy is 4.15 eV (4.4 along a, 4.2 along b and 3.9 along c). The plasmon is given for light polarised along a, where the crystal conducts best. That polarisation's ε₁ first rises through zero at 2.41 eV, but with an ε₂ of 7.9 that is too damped to count as a plasmon. The lowest zero that is sharp, or has little loss, is the plasmon at 10.42 eV.", "Up to 8 eV, the mean ε₂ of the transitions between bands has a local peak of 11 at 4.4 eV. For light polarised along a, the ε₂ of the transitions between bands is already over 1 at 0.3 eV, the lowest energy that is looked at, so no onset is given. A clear window, in which it stays under 1 just above the plasmon, is looked for only where the plasmon lies under 5 eV.", "Between 0.5 and 5 eV, a small sphere of it in water absorbs with its most prominent peak at 2.29 eV, where its cross-section for each volume is 28 μm² per μm³ and ε is −1.6 + 8.1i for the polarisation that absorbs most. By 5 eV that cross-section has risen further, to 55. The sphere's plasmon needs ε₁ near −3.5 and a small ε₂.", "From 5.15 eV to 5.28 eV, ε₁ is negative for one polarisation and positive for another, and that is the widest of several such stretches. But to count as hyperbolic it has to be larger in size than ε₂ in both, and no such range is 0.05 eV wide. Within that stretch it comes nearest at 5.18 eV, where ε is 0.23 + 8.3i along a, 0.08 + 8.5i along b and −0.20 + 8.6i along c."]}, "run_times": {"this_property": ["r²SCAN single point with independent-particle optics (12 atoms, 270 k-points, 135-point k-mesh for the optics, 212 bands, k·p interpolation between the k-points): 3.4 min on 4 vCPUs (AMD EPYC)."]}}